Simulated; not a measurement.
{"what": "Modifying a surface, as before an etch: O replaced by 2 F, on fluorinated anatase TiO₂(101), with 5.2 terminal F and 5.2 bridging F per nm²", "coverage": "4 exchanges in the cell, which is 3.4 per nm², or 2/3 for each (1×1) cell of the unreconstructed face", "series": "The coverage changes, through 1, 2, 3, 4 and 6 in the cell.", "method": "Plane-wave PAW DFT in our DFT code, with a smooth cutoff centred on 570 eV, a Γ-centred 2×2 mesh, a dipole correction, and Gaussian smearing of 0.02 eV, extrapolated to zero. Slabs and gases were relaxed in r²SCAN+rVV10. RPBE, rev-vdW-DF2 and HSE06 are single points on the r²SCAN+rVV10 structures and lattice, and of those only rev-vdW-DF2 has dispersion. The cell keeps the untreated lattice, so a modified layer can be strained. Energies have no zero-point, thermal or spin–orbit terms, and none is a barrier. Each slab's energy had a search for lower electronic states, spin-polarised ones included (a lighter one in HSE06). Each gas is the lowest of a few shapes, in each functional's own lowest spin, which needn't be the measured ground state.", "starting_surface": "Ti₄₈F₂₄O₈₄, over 116.0 Å². The slab was cut from the bulk crystal, with 4 corrugated layers, of which the lowest is held. Some of the top layer's O were each exchanged for two F, at places that were sought with the learned potential PET-MAD and ranked in r²SCAN+rVV10. Its back has the same ending, which is held too.", "search": "Basin hopping with short anneals, on the learned potentials PET-MAD-XS and PET-MAD-S (1.6), which have no spin, tried 10,170 structures, with the added atoms on the surface, in its bonds and beneath it. From the lowest, 200 more were tried on another learned potential. The lowest structures at a neighbouring coverage (after a further search) were also tried here, first on a learned potential. The surface's own atoms could move, but none was added or lost beyond the exchange, which fixes only the net composition. A structure didn't count if a molecule had come off, if two like added atoms had bonded, if one lay among the held atoms, or if it stood over 6 Å above the starting top. DFT calculated 20 of them and relaxed 15, with PET-MAD-S choosing the optimiser's steps. The lowest in this cell needn't be the real surface's form, nor one that it can reach.", "known_errors": "This surface's values haven't been checked against measurements. On elemental metals, r²SCAN+rVV10 overbound 14 measured adatoms by a mean 12% of their bonds (0.41 eV), and RPBE erred by 5%. Against nine measured enthalpies of reactions among main-group gases, the bare electronic energies were off by a mean 2% (0.16 eV) in r²SCAN+rVV10, 8% in RPBE, 5% in rev-vdW-DF2 and 2% in HSE06. Against four of tungsten's fluorides, which also lack spin–orbit coupling, r²SCAN+rVV10 overbound by a mean 7% (0.9 eV). Removal energies haven't been checked against measurements, and aren't etch rates. They can jump by several eV between coverages, with how well the hole heals. Of about 1,600 whose remaining atoms another calculation also reached, a fifth were over 10% lower with the rest in its lowest known form. RPBE's removal energies can be far below the others'. In one test each on Si, TiN and HfO₂, relaxing the slabs in RPBE at its own volume raised them by 1, 5 and 19% (up to 0.65 eV), which closed under a fifth of that difference. A second search, twice as hard and from another seed, ended over 0.05 eV a cell above or below the first in 3 of 78 plain overlayers, and in 33 of 76 rebuilt layers. Those 33 differed by a median 3% of the mean reaction energy (0.04 eV), and four by over 10%. On the same structures and one k-point, VASP differed from our DFT code by a mean 0.7% in both 173 reaction energies (0.01 eV) and 100 removal energies (0.03 eV). Lower structures can still have been missed. A rebuilt layer's shift of levels depends on the structure that its search ended in, which all the methods share. In 76 such layers a second search moved it by a mean 22% (0.24 eV) in r²SCAN+rVV10, and by up to 2 eV, with a change of sign. It moved 78 plain overlayers' shifts by a mean 4%, and seven of those by 0.05 to 0.5 eV.", "lowest_structure_in_r²SCAN+rVV10": "Back bonds broken in the cell, besides those of the atoms that were exchanged: 6. Added atoms that lie beneath a neighbour: 0. Atoms other than H, N, O, S and halogens that lie over 1.2 Å from the starting places that they best match: 2 Ti (up to 4.3 Å; 2 lifted by over 1.5 Å, and at most 2.6).", "reaction_energies_eV (negative is downhill)": [{"reaction": "O(surface) + 2 HF(g) → 2 F(surface) + H₂O(g)", "mean_from_the_starting_surface": {"r²SCAN+rVV10": -0.81, "RPBE": -0.76, "rev-vdW-DF2": -0.69, "HSE06": -0.72}, "methods_on_its_sign": "they agree", "mean_from_3_to_4_in_the_cell": {"r²SCAN+rVV10": -0.89, "RPBE": -0.88, "rev-vdW-DF2": -0.74, "HSE06": -0.97}}, {"reaction": "O(surface) + F₂(g) → 2 F(surface) + 1/2 O₂(g)", "mean_from_the_starting_surface": {"r²SCAN+rVV10": -3.95, "RPBE": -3.79, "rev-vdW-DF2": -3.69, "HSE06": -3.91}, "methods_on_its_sign": "they agree"}], "taking_off_an_atom": {"about": "The energy to take one atom of the surface into the gas, alone or with ligands from within 5 Å. PET-MAD-S ranked up to 12 unlike atoms that have enough within that reach, mostly with only their own and the nearest others, and DFT relaxed what the easiest of those left behind. That had no further search, so each value is an upper bound on its reaction's energy in this cell. A lone atom was taken from a modified site. Bonds and moves are net changes, since a like atom can drop into the hole. Only these products were tried.", "from_this_surface": [{"leaves_as": "TiF₄(g)", "its_unpaired_electrons_in_r²SCAN+rVV10": 0, "energy_eV": {"r²SCAN+rVV10": 1.85, "RPBE": 0.29, "rev-vdW-DF2": 1.35, "HSE06": 1.16}, "methods_on_the_sign": "they agree", "bonds_cut": {"Ti–F": 3}, "its_ligands": "It had 4 of its 4 ligands already.", "atoms_tried": 2, "largest_move_of_the_rest_Å": 0.37}]}, "the_modified_layer": {"about": "All in r²SCAN+rVV10, as means over each group. For the surface's own atoms, two numbers are the values before and after the modification. Bonds are judged by distance. A back bond joins two of the starting surface's atoms, other than H and terminal groups, and counts as broken once it's 25% longer or another atom has gone into it. ICOHP (more negative for a stronger covalent bond, and not a bond energy) and the bond order ICOBI come from our DFT code's own, still provisional projection, and compare only between bonds of the same elements. Bader's charges are left out where their basins are in doubt. Löwdin's depend on the projection, and show only trends. The starting surface already has atoms like the added ones, so which count as added, here and in the structure, goes only by matching their places, and differs from the net change. That also counts any contact that has only slipped across our limit for a bond, with hardly a move.", "added_atoms": [{"atoms": "4 F, bonded to 1 Ti", "height_over_those_Å": 0.84, "Bader_charge_e": -0.57, "Löwdin_charge_e": -0.36, "F–Ti": {"length_Å": 1.743, "ICOHP_eV": -6.44, "ICOBI": 0.98}}, {"atoms": "2 F, bonded to 2 Ti", "height_over_those_Å": 0.17, "Bader_charge_e": -0.73, "Löwdin_charge_e": -0.48, "F–Ti": {"length_Å": 1.965, "ICOHP_eV": -3.38, "ICOBI": 0.39}}, {"atoms": "2 F, bonded to 3 Ti", "height_over_those_Å": -0.14, "Bader_charge_e": -0.78, "Löwdin_charge_e": -0.54, "F–Ti": {"length_Å": 2.145, "range_Å": [2.09, 2.26], "ICOHP_eV": -2.06, "ICOBI": 0.22}}], "net_change_in_the_count_of_F_atoms, by_their_bonds_to_atoms_other_than_H": {"F with 2": 6, "F with 3": 2}, "lowest_and_highest_added_atom_over_the_starting_top_Å": [-2.56, 2.14], "mean_distance_to_the_nearest_like_added_atom_Å": {"F": 2.88}, "the_surface's_atoms": [{"atoms": "10 Ti, bonded to 1 F of the added atoms", "rise_Å": -0.05, "Bader_charge_e": [2.4, 2.38], "change_of_Löwdin_charge_e": 0.0, "back_bonds_an_atom": {"before": 5.6, "kept": 4.6, "lost_in_the_exchange": 1.0}, "kept_back_bonds": {"to": "F, O", "length_Å": [1.957, 1.914], "ICOHP_eV": [-3.99, -4.56], "ICOBI": [0.573, 0.686]}}, {"atoms": "2 lifted Ti, bonded to 2 F of the added atoms", "rise_Å": 2.62, "Bader_charge_e": [2.42, 2.48], "change_of_Löwdin_charge_e": 0.12, "back_bonds_an_atom": {"before": 5.0, "kept": 1.0, "broken": 3.0, "lost_in_the_exchange": 1.0}, "kept_back_bonds": {"to": "F", "length_Å": [1.991, 2.061], "ICOHP_eV": [-3.18, -2.5], "ICOBI": [0.39, 0.28]}}], "broken_back_bonds_in_the_cell": 6}, "levels_eV": {"about": "The edges are the highest filled and lowest empty levels on the mesh, from the vacuum over the top face. The whole slab's are often states of its untreated back, so the upper half's take only levels with a third or more of their weight above about the starting slab's middle, and can jump by 1 eV or more as a level crosses that share. They are a thin slab's, which may be surface states, and aren't the bulk's ionisation energy or electron affinity.", "edges": {"r²SCAN+rVV10": {"before": {"whole_slab": [-9.61, -6.77], "upper_half": [-9.61, -6.77]}, "after": {"whole_slab": [-9.74, -6.89], "upper_half": [-9.74, -6.89]}}, "HSE06": {"before": {"whole_slab": [-10.49, -6.5], "upper_half": [-10.49, -6.5]}, "after": {"whole_slab": [-10.62, -6.61], "upper_half": [-10.62, -6.61]}}}, "rise_of_the_vacuum_level_over_the_held_atoms'_potential": {"r²SCAN+rVV10": 0.1, "RPBE": 0.1, "rev-vdW-DF2": 0.1, "HSE06": 0.09}}, "other_structures": {"others_that_r²SCAN+rVV10_relaxed_to_within_0.01_to_0.2_eV_a_cell": 3, "some_with_other_sites_or_bonds (which needn't be the next lowest)": [{"r²SCAN+rVV10_energy_above_this_one_eV_a_cell": 1.84, "added_atoms": "7 F bonded to 2 Ti; 1 F bonded to 1 Ti. Broken bonds of the surface's own: 0."}]}, "structure": {"about": "Relaxed in r²SCAN+rVV10, in Cartesian Å, and without its 96 deepest atoms.", "cell": [[11.325, 0.0, 0.0], [0.0, 10.247, 0.0], [0.0, 0.0, 35.0]], "added": ["F 7.54 0.58 19.17", "F 1.88 5.70 19.17", "F 3.23 3.46 18.42", "F 8.89 8.58 18.42", "F 7.54 0.89 14.72", "F 1.88 6.01 14.72", "F 7.54 3.92 14.47", "F 1.88 9.04 14.47"], "others": ["F 0.53 3.46 18.42", "F 6.19 8.58 18.42", "Ti 1.88 4.46 17.95", "Ti 7.54 9.58 17.95", "F 8.92 0.51 16.86", "F 6.16 0.51 16.86", "F 3.26 5.64 16.86", "F 0.50 5.64 16.86", "F 1.88 3.53 16.11", "F 7.54 8.66 16.11", "F 5.55 2.89 15.91", "F 9.53 2.89 15.91", "F 11.21 8.02 15.91", "F 3.87 8.02 15.91", "Ti 5.51 1.06 15.18", "Ti 11.17 6.18 15.18", "Ti 9.57 1.06 15.18", "Ti 3.91 6.18 15.18", "O 3.81 0.58 15.16", "O 11.28 0.58 15.16", "O 9.47 5.71 15.16", "O 5.61 5.71 15.16", "O 0.03 4.38 14.39", "O 5.69 9.50 14.39", "O 3.73 4.38 14.39", "O 9.39 9.50 14.39", "Ti 9.49 4.06 14.30", "Ti 3.83 9.18 14.30", "Ti 5.59 4.06 14.30", "Ti 11.25 9.18 14.30", "Ti 1.88 3.81 14.22", "Ti 7.54 8.93 14.22", "O 9.57 2.14 13.59", "O 5.51 2.14 13.59", "O 11.18 7.26 13.59", "O 3.91 7.26 13.59", "O 1.88 2.18 13.57", "O 7.54 7.31 13.57", "O 9.37 4.34 12.46", "O 5.71 4.34 12.46", "O 3.71 9.47 12.46", "O 0.05 9.47 12.46", "O 1.88 4.34 12.39", "O 7.54 9.46 12.39", "Ti 9.43 2.46 11.73", "Ti 5.65 2.46 11.73", "Ti 3.77 7.58 11.73", "Ti 11.31 7.58 11.73", "Ti 1.88 2.47 11.71", "Ti 7.54 7.60 11.71", "O 7.54 2.11 11.59", "O 1.88 7.23 11.59", "O 3.76 2.12 11.50", "O 9.42 7.25 11.50", "O 11.32 2.12 11.50", "O 5.66 7.25 11.50"]}, "run_times": ["r²SCAN+rVV10 relaxation of the starting surface in our DFT code, with other functionals' single points (156 atoms): 939 s on 16 vCPUs (AMD EPYC).", "r²SCAN+rVV10 relaxations of a gas in our DFT code, with other functionals' single points, 5 runs (2 to 5 atoms): 143 to 1,851 s each on 8 vCPUs (AMD EPYC).", "relaxations with the treatment undone, on the learned potential PET-MAD-S (1.6): 169 s on 16 vCPUs (Intel Xeon).", "HSE06 single points in our DFT code, from r²SCAN+rVV10's states, 2 runs (156 to 160 atoms): 67 to 110 s each on one H100.", "basin hopping on the learned potentials PET-MAD-XS and PET-MAD-S (1.6), 3 runs (160 atoms): 3,922 to 7,079 s each on 16 vCPUs (AMD EPYC, Intel Xeon).", "random changes to structures, with no calculation: 10 s on 4 vCPUs (Intel Xeon).", "relaxations with a learned potential, and not DFT, 2 runs (160 atoms): 2 to 20 s each on one shared H100.", "r²SCAN+rVV10 relaxations of a coverage's candidates in our DFT code, with other functionals' single points (160 atoms): 8,261 s on 16 vCPUs (Intel Xeon).", "r²SCAN+rVV10 relaxations of the surfaces that products leave behind, in our DFT code, with other functionals' single points (155 atoms): 786 s on 16 vCPUs (AMD EPYC)."]}